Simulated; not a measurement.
{"formula": "KLiIn2O4", "space_group": "Cmcm", "property": "effective masses", "method": {"name": "r²SCAN without spin–orbit coupling or phonons, as the bare bands' conductivity masses, averaged over each edge's carriers at 300 K", "program": "The DFT code and BoltzTraP2 26.3.1", "known_error": "We have no test on bands as narrow as its holes', whose masses depend strongly on the functional, and whose real carriers often hop as small polarons, while in our tests the electrons' masses of 12 semiconductors were 8% off HSE06's."}, "notes": ["A carrier's mass is the harmonic mean over directions.", "The distance to the next band is the least at one k-point, among the states within 0.1 eV of the edge.", "Coordinates of k are in the reciprocal axes of the conventional cell.", "The remaining notes are on the crystal's structure and ground state.", "The gap of an oxide of Zn, Cd, In or tetravalent Sn in r²SCAN is often half the real one."], "structure": {"cell": {"a": 3.3, "b": 10.957, "c": 11.174}, "sites": [["K", "4c", 0, 0.1013, 0.25], ["Li", "4c", 0, 0.8235, 0.25], ["In", "8f", 0, 0.3655, 0.0588], ["O", "4a", 0, 0, 0], ["O", "4c", 0, 0.4099, 0.25], ["O", "8f", 0, 0.2577, 0.6028]], "relaxed_in": "r²SCAN", "starting_structure": "a calculated one from the Alexandria database"}, "values": {"electron_mass_mₑ": 0.26, "electron_masses_by_direction_mₑ": {"along a": 0.24, "along c": 0.27, "along b": 0.28}, "electron_density_of_states_mass_mₑ": 0.26, "effective_density_of_conduction_states_at_300_K_per_cm3": 3.2e+18, "conduction_bottom_at": "Γ", "distance_to_the_next_conduction_band_eV": 1.63, "hole_mass_mₑ": 6.2, "hole_masses_by_direction_mₑ": {"along a": 3.6, "along c": 7.2, "along b": 15}, "hole_density_of_states_mass_mₑ": 15, "effective_density_of_valence_states_at_300_K_per_cm3": 1.4e+21, "valence_top_at": "near k = (0.14, 1, 0)", "distance_to_the_next_valence_band_eV": 0.0}, "ground_state": {"method": "r²SCAN", "program": "dft", "energy_above_hull_meV_per_atom": 44, "magnetic_order": "none"}, "run_times": {"this_property": ["r²SCAN single point with band energies, 6 runs (16 atoms, 48 k-points): from 8 s (bands at 67 k-points) to 30 s (bands at 286 k-points) on 16 vCPUs (Intel Xeon), summing to 98 s.", "r²SCAN single point with band energies (16 atoms, 48 k-points, bands at 1 k-point): 7 s on 4 vCPUs (Intel Xeon).", "BoltzTraP2, band interpolation and Boltzmann transport (16 atoms, 9 bands, 640 irreducible k-points): 24 s on 4 vCPUs (AMD EPYC).", "Together these used 28 vCPU-minutes."]}}